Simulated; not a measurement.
{"material": "amorphous NbYO₄ on GaN", "family": "amorphous insulators on GaN and silicon carbide", "design": {"channel": "GaN", "host": "Y", "guest": "Nb", "share": 0.5, "nitrogen": 0}, "what": "one periodic stack of amorphous NbYO₄ and GaN(0001), with two interfaces", "formula": "Ga120Nb17Y17H18N120O77", "method": "Quenched from the melt with the learned potential PET-MAD, and partly relaxed in r²SCAN with the channel's inner planes held. The barriers use this stack's line-up, HSE06 edges for the channel, and dielectric-dependent PBE0 edges for the vibrating glass. The channel is two mirrored halves, whose backs are capped with hydrogen and face each other across a gap.", "check_against_measurements": {"summary": "Barriers for holes were compared with 18 photoemission values from three groups, mostly of simple oxides on GaN. A change of insulator within one group's values was 0.63 eV off, against 1.03 eV for predicting no change, but among the metal oxides alone it was hardly better than predicting no change. Barriers for electrons failed the same check (1.6 eV off, no better than no change), and oxynitrides, the interface's own dipole and the other properties are unchecked.", "properties": {"barrier for holes": {"bar": "missed, with an error in a change of 0.63 eV, where 0.5 was allowed and predicting no change gives 1.03", "least_change_taken_as_resolved": "0.65 eV"}}, "failed": {"barrier for electrons": "an error in a change of 1.63 eV, against a bar of 0.50 and 1.60 for predicting no change"}}, "known_limit": "Against 12 measured cases on GaN and SiC, ten of this method's conduction edges were within about 0.8 eV, as often high as low. MgO's was about 3 eV too low, and that of an oxide of Al and Ti 1.5 eV too high. So a change in the barrier for electrons between insulators was no better than predicting none.", "caveats": ["By our own rule, a cell is partly crystallised if its cations' strongest Bragg peak is over half a perfect crystal's. Glassy ones have 0.15 to 0.4 of it, and some lie between.", "The hybrid's gaps of these glasses can miss those of real films by about 2 eV either way. Silica's is 9.9 eV against a measured 8.9 (Afanas'ev and Stesmans, 2000), and MgO's barriers on GaN are 2.3 eV for holes and 0.1 for electrons, against a measured 1.2 and 2.8 (Supardan and colleagues, 2019)."], "quench_ps": 13.8, "partly_crystallised": false, "strongest_bragg_peak_of_the_cations": 0.388, "barriers_ev": {"electrons": 0.95, "holes": 1.352}, "r2scan_gap_at_one_k_point_ev": 2.122, "largest_force_left_ev_angstrom": 0.105, "structure_from_learned_potential": {"lattice_angstrom": [[9.567, 5.524, 0.0], [-9.567, 5.524, 0.0], [0.0, 0.0, 47.782]], "sites_fractional": [["Ga", 0.0, 0.4977, 0.586], ["Ga", 0.1647, 0.8313, 0.5886], ["Ga", 0.0011, 0.0019, 0.5856], ["Ga", 0.1683, 0.3341, 0.587], ["Ga", 0.3342, 0.6701, 0.5879], ["Ga", 0.3323, 0.1657, 0.5871], ["Ga", 0.4989, 0.4979, 0.5867], ["Ga", 0.6687, 0.831, 0.5856], ["Ga", 0.5024, 0.0035, 0.5893], ["Ga", 0.6647, 0.3319, 0.5886], ["Ga", 0.834, 0.6662, 0.5877], ["Ga", 0.8314, 0.1645, 0.5859], ["N", 0.1663, 0.6667, 0.5737], ["N", 0.3322, 0.9975, 0.5749], ["N", 0.1678, 0.168, 0.5729], ["N", 0.3331, 0.5024, 0.5738], ["N", 0.5031, 0.837, 0.5746], ["N", 0.4985, 0.3305, 0.5737], ["N", 0.6679, 0.664, 0.5734], ["N", 0.8338, 0.9998, 0.5724], ["N", 0.6662, 0.1674, 0.5739], ["N", 0.8318, 0.4978, 0.574], ["N", 0.0001, 0.8335, 0.5743], ["N", 0.9998, 0.3309, 0.574], ["Ga", 0.167, 0.6671, 0.533], ["Ga", 0.3332, 0.9994, 0.5336], ["Ga", 0.1672, 0.1671, 0.5326], ["Ga", 0.3334, 0.5006, 0.5331], ["Ga", 0.5003, 0.8343, 0.5334], ["Ga", 0.5, 0.3328, 0.5331], ["Ga", 0.6671, 0.6661, 0.5328], ["Ga", 0.8335, 0.0, 0.5322], ["Ga", 0.6659, 0.1667, 0.5332], ["Ga", 0.8325, 0.4993, 0.5332], ["Ga", 0.0002, 0.833, 0.5332], ["Ga", 0.0002, 0.3329, 0.5328], ["N", 0.0, 0.5, 0.5194], ["N", 0.1667, 0.8333, 0.5194], ["N", 0.0, 0.0, 0.5194], ["N", 0.1667, 0.3333, 0.5194], ["N", 0.3333, 0.6667, 0.5194], ["N", 0.3333, 0.1667, 0.5194], ["N", 0.5, 0.5, 0.5194], ["N", 0.6667, 0.8333, 0.5194], ["N", 0.5, 0.0, 0.5194], ["N", 0.6667, 0.3333, 0.5194], ["N", 0.8333, 0.6667, 0.5194], ["N", 0.8333, 0.1667, 0.5194], ["Ga", 0.0, 0.5, 0.4785], ["Ga", 0.1667, 0.8333, 0.4785], ["Ga", 0.0, 0.0, 0.4785], ["Ga", 0.1667, 0.3333, 0.4785], ["Ga", 0.3333, 0.6667, 0.4785], ["Ga", 0.3333, 0.1667, 0.4785], ["Ga", 0.5, 0.5, 0.4785], ["Ga", 0.6667, 0.8333, 0.4785], ["Ga", 0.5, 0.0, 0.4785], ["Ga", 0.6667, 0.3333, 0.4785], ["Ga", 0.8333, 0.6667, 0.4785], ["Ga", 0.8333, 0.1667, 0.4785], ["N", 0.1667, 0.6667, 0.4651], ["N", 0.3333, 1.0, 0.4651], ["N", 0.1667, 0.1667, 0.4651], ["N", 0.3333, 0.5, 0.4651], ["N", 0.5, 0.8333, 0.4651], ["N", 0.5, 0.3333, 0.4651], ["N", 0.6667, 0.6667, 0.4651], ["N", 0.8333, 1.0, 0.4651], ["N", 0.6667, 0.1667, 0.4651], ["N", 0.8333, 0.5, 0.4651], ["N", 0.0, 0.8333, 0.4651], ["N", 1.0, 0.3333, 0.4651], ["Ga", 0.1667, 0.6667, 0.4241], ["Ga", 0.3333, 1.0, 0.4241], ["Ga", 0.1667, 0.1667, 0.4241], ["Ga", 0.3333, 0.5, 0.4241], ["Ga", 0.5, 0.8333, 0.4241], ["Ga", 0.5, 0.3333, 0.4241], ["Ga", 0.6667, 0.6667, 0.4241], ["Ga", 0.8333, 1.0, 0.4241], ["Ga", 0.6667, 0.1667, 0.4241], ["Ga", 0.8333, 0.5, 0.4241], ["Ga", 0.0, 0.8333, 0.4241], ["Ga", 1.0, 0.3333, 0.4241], ["N", 0.0, 0.5, 0.4107], ["N", 0.1667, 0.8333, 0.4107], ["N", 0.0, 0.0, 0.4107], ["N", 0.1667, 0.3333, 0.4107], ["N", 0.3333, 0.6667, 0.4107], ["N", 0.3333, 0.1667, 0.4107], ["N", 0.5, 0.5, 0.4107], ["N", 0.6667, 0.8333, 0.4107], ["N", 0.5, 0.0, 0.4107], ["N", 0.6667, 0.3333, 0.4107], ["N", 0.8333, 0.6667, 0.4107], ["N", 0.8333, 0.1667, 0.4107], ["Ga", 0.0, 0.5, 0.3698], ["Ga", 0.1667, 0.8333, 0.3698], ["Ga", 0.0, 0.0, 0.3698], ["Ga", 0.1667, 0.3333, 0.3698], ["Ga", 0.3333, 0.6667, 0.3698], ["Ga", 0.3333, 0.1667, 0.3698], ["Ga", 0.5, 0.5, 0.3698], ["Ga", 0.6667, 0.8333, 0.3698], ["Ga", 0.5, 0.0, 0.3698], ["Ga", 0.6667, 0.3333, 0.3698], ["Ga", 0.8333, 0.6667, 0.3698], ["Ga", 0.8333, 0.1667, 0.3698], ["N", 0.1667, 0.6667, 0.3564], ["N", 0.3333, 1.0, 0.3564], ["N", 0.1667, 0.1667, 0.3564], ["N", 0.3333, 0.5, 0.3564], ["N", 0.5, 0.8333, 0.3564], ["N", 0.5, 0.3333, 0.3564], ["N", 0.6667, 0.6667, 0.3564], ["N", 0.8333, 1.0, 0.3564], ["N", 0.6667, 0.1667, 0.3564], ["N", 0.8333, 0.5, 0.3564], ["N", 0.0, 0.8333, 0.3564], ["N", 1.0, 0.3333, 0.3564], ["H", 0.3333, 1.0, 0.335], ["H", 0.1667, 0.1667, 0.335], ["H", 0.3333, 0.5, 0.335], ["H", 0.5, 0.8333, 0.335], ["H", 0.6667, 0.6667, 0.335], ["H", 0.6667, 0.1667, 0.335], ["H", 0.8333, 0.5, 0.335], ["H", 0.0, 0.8333, 0.335], ["H", 1.0, 0.3333, 0.335], ["Ga", 0.9996, 0.5051, 0.0006], ["Ga", 0.1625, 0.8373, 0.0014], ["Ga", 0.0002, 0.0081, 0.0016], ["Ga", 0.1666, 0.3387, 0.0005], ["Ga", 0.3349, 0.6731, 0.0019], ["Ga", 0.3302, 0.1732, 0.9993], ["Ga", 0.4992, 0.5026, 0.0004], ["Ga", 0.6785, 0.8343, 0.9985], ["Ga", 0.5043, 0.9997, 0.0003], ["Ga", 0.6584, 0.3269, 0.9993], ["Ga", 0.828, 0.6601, 0.0019], ["Ga", 0.8339, 0.1717, 0.9994], ["N", 0.1666, 0.6717, 0.0143], ["N", 0.3346, 0.0042, 0.012], ["N", 0.1667, 0.1728, 0.0141], ["N", 0.3318, 0.5039, 0.0134], ["N", 0.5074, 0.8342, 0.0129], ["N", 0.4965, 0.3349, 0.0138], ["N", 0.6656, 0.6666, 0.0143], ["N", 0.8344, 0.0061, 0.014], ["N", 0.6663, 0.1673, 0.0139], ["N", 0.8286, 0.4935, 0.0136], ["N", 0.9944, 0.8358, 0.0136], ["N", 0.0011, 0.3386, 0.013], ["Ga", 0.1665, 0.667, 0.0548], ["Ga", 0.3342, 0.0012, 0.0538], ["Ga", 0.1672, 0.1676, 0.0547], ["Ga", 0.3333, 0.5001, 0.0544], ["Ga", 0.5021, 0.8339, 0.0541], ["Ga", 0.4998, 0.3335, 0.0542], ["Ga", 0.6663, 0.6671, 0.0546], ["Ga", 0.8329, 0.0007, 0.0544], ["Ga", 0.6671, 0.1672, 0.0543], ["Ga", 0.8323, 0.4983, 0.0544], ["Ga", 0.999, 0.8337, 0.0546], ["Ga", 0.9999, 0.3336, 0.0541], ["N", 0.0, 0.5, 0.0677], ["N", 0.1667, 0.8333, 0.0677], ["N", 0.0, 0.0, 0.0677], ["N", 0.1667, 0.3333, 0.0677], ["N", 0.3333, 0.6667, 0.0677], ["N", 0.3333, 0.1667, 0.0677], ["N", 0.5, 0.5, 0.0677], ["N", 0.6667, 0.8333, 0.0677], ["N", 0.5, 0.0, 0.0677], ["N", 0.6667, 0.3333, 0.0677], ["N", 0.8333, 0.6667, 0.0677], ["N", 0.8333, 0.1667, 0.0677], ["Ga", 0.0, 0.5, 0.1087], ["Ga", 0.1667, 0.8333, 0.1087], ["Ga", 0.0, 0.0, 0.1087], ["Ga", 0.1667, 0.3333, 0.1087], ["Ga", 0.3333, 0.6667, 0.1087], ["Ga", 0.3333, 0.1667, 0.1087], ["Ga", 0.5, 0.5, 0.1087], ["Ga", 0.6667, 0.8333, 0.1087], ["Ga", 0.5, 0.0, 0.1087], ["Ga", 0.6667, 0.3333, 0.1087], ["Ga", 0.8333, 0.6667, 0.1087], ["Ga", 0.8333, 0.1667, 0.1087], ["N", 0.1667, 0.6667, 0.1221], ["N", 0.3333, 1.0, 0.1221], ["N", 0.1667, 0.1667, 0.1221], ["N", 0.3333, 0.5, 0.1221], ["N", 0.5, 0.8333, 0.1221], ["N", 0.5, 0.3333, 0.1221], ["N", 0.6667, 0.6667, 0.1221], ["N", 0.8333, 1.0, 0.1221], ["N", 0.6667, 0.1667, 0.1221], ["N", 0.8333, 0.5, 0.1221], ["N", 0.0, 0.8333, 0.1221], ["N", 1.0, 0.3333, 0.1221], ["Ga", 0.1667, 0.6667, 0.1631], ["Ga", 0.3333, 1.0, 0.1631], ["Ga", 0.1667, 0.1667, 0.1631], ["Ga", 0.3333, 0.5, 0.1631], ["Ga", 0.5, 0.8333, 0.1631], ["Ga", 0.5, 0.3333, 0.1631], ["Ga", 0.6667, 0.6667, 0.1631], ["Ga", 0.8333, 1.0, 0.1631], ["Ga", 0.6667, 0.1667, 0.1631], ["Ga", 0.8333, 0.5, 0.1631], ["Ga", 0.0, 0.8333, 0.1631], ["Ga", 1.0, 0.3333, 0.1631], ["N", 0.0, 0.5, 0.1765], ["N", 0.1667, 0.8333, 0.1765], ["N", 0.0, 0.0, 0.1765], ["N", 0.1667, 0.3333, 0.1765], ["N", 0.3333, 0.6667, 0.1765], ["N", 0.3333, 0.1667, 0.1765], ["N", 0.5, 0.5, 0.1765], ["N", 0.6667, 0.8333, 0.1765], ["N", 0.5, 0.0, 0.1765], ["N", 0.6667, 0.3333, 0.1765], ["N", 0.8333, 0.6667, 0.1765], ["N", 0.8333, 0.1667, 0.1765], ["Ga", 0.0, 0.5, 0.2174], ["Ga", 0.1667, 0.8333, 0.2174], ["Ga", 0.0, 0.0, 0.2174], ["Ga", 0.1667, 0.3333, 0.2174], ["Ga", 0.3333, 0.6667, 0.2174], ["Ga", 0.3333, 0.1667, 0.2174], ["Ga", 0.5, 0.5, 0.2174], ["Ga", 0.6667, 0.8333, 0.2174], ["Ga", 0.5, 0.0, 0.2174], ["Ga", 0.6667, 0.3333, 0.2174], ["Ga", 0.8333, 0.6667, 0.2174], ["Ga", 0.8333, 0.1667, 0.2174], ["N", 0.1667, 0.6667, 0.2308], ["N", 0.3333, 1.0, 0.2308], ["N", 0.1667, 0.1667, 0.2308], ["N", 0.3333, 0.5, 0.2308], ["N", 0.5, 0.8333, 0.2308], ["N", 0.5, 0.3333, 0.2308], ["N", 0.6667, 0.6667, 0.2308], ["N", 0.8333, 1.0, 0.2308], ["N", 0.6667, 0.1667, 0.2308], ["N", 0.8333, 0.5, 0.2308], ["N", 0.0, 0.8333, 0.2308], ["N", 1.0, 0.3333, 0.2308], ["H", 0.3333, 1.0, 0.2522], ["H", 0.1667, 0.1667, 0.2522], ["H", 0.3333, 0.5, 0.2522], ["H", 0.5, 0.8333, 0.2522], ["H", 0.6667, 0.6667, 0.2522], ["H", 0.6667, 0.1667, 0.2522], ["H", 0.8333, 0.5, 0.2522], ["H", 0.0, 0.8333, 0.2522], ["H", 1.0, 0.3333, 0.2522], ["Y", 0.6818, 0.9877, 0.9384], ["O", 0.0625, 0.2215, 0.7793], ["O", 0.6478, 0.3228, 0.6269], ["O", 0.0022, 0.4951, 0.625], ["Y", 0.9327, 0.8241, 0.9423], ["O", 0.3431, 0.6865, 0.6259], ["O", 0.7131, 0.9269, 0.6779], ["O", 0.7895, 0.6996, 0.9052], ["Y", 0.3695, 0.5464, 0.9338], ["Y", 0.3688, 0.5374, 0.6516], ["Y", 0.4385, 0.1114, 0.9395], ["O", 0.2774, 0.3854, 0.7372], ["O", 0.6258, 0.5796, 0.7837], ["Nb", 0.6769, 0.3651, 0.756], ["Nb", 0.8213, 0.9961, 0.6443], ["O", 0.6714, 0.2124, 0.7406], ["O", 0.3941, 0.7114, 0.6838], ["O", 0.0374, 0.8338, 0.8664], ["Y", 0.1829, 0.1993, 0.8134], ["O", 0.3974, 0.6369, 0.7765], ["O", 0.0034, 0.0288, 0.6243], ["O", 0.0243, 0.0351, 0.9623], ["O", 0.1691, 0.1188, 0.7317], ["O", 0.9293, 0.3753, 0.8753], ["Nb", 0.4659, 0.5125, 0.7633], ["O", 0.1643, 0.5515, 0.9172], ["O", 0.7446, 0.1603, 0.9074], ["O", 0.047, 0.7251, 0.913], ["O", 0.3008, 0.1547, 0.6257], ["O", 0.5641, 0.59, 0.856], ["O", 0.8166, 0.6358, 0.9638], ["O", 0.7986, 0.4337, 0.9117], ["Nb", 0.996, 0.6284, 0.6467], ["O", 0.5368, 0.3086, 0.6772], ["O", 0.9853, 0.0909, 0.6714], ["O", 0.5345, 0.6284, 0.7302], ["O", 0.3085, 0.875, 0.9187], ["O", 0.8358, 0.182, 0.9614], ["O", 0.0205, 0.5283, 0.9616], ["Nb", 0.2382, 0.6527, 0.7794], ["O", 0.1824, 0.332, 0.6258], ["O", 0.9562, 0.8211, 0.7054], ["Nb", 0.0862, 0.253, 0.7422], ["Nb", 0.6509, 0.7248, 0.8864], ["O", 0.9903, 0.3405, 0.7264], ["O", 0.766, 0.9039, 0.8738], ["O", 0.6117, 0.2982, 0.9618], ["Y", 0.3315, 0.8403, 0.6555], ["O", 0.373, 0.2958, 0.8474], ["O", 0.8392, 0.5154, 0.7437], ["O", 0.86, 0.5329, 0.6751], ["Y", 0.8721, 0.136, 0.8702], ["O", 0.4969, 0.5138, 0.9624], ["O", 0.8507, 0.6532, 0.6265], ["Nb", 0.5604, 0.7572, 0.7015], ["O", 0.0576, 0.2393, 0.8431], ["O", 0.2913, 0.505, 0.8684], ["O", 0.5944, 0.9018, 0.7257], ["Nb", 0.1759, 0.1784, 0.6477], ["O", 0.1308, 0.9745, 0.8156], ["Nb", 0.6871, 0.2718, 0.8804], ["Y", 0.9342, 0.3471, 0.9284], ["O", 0.1717, 0.3419, 0.9599], ["O", 0.1475, 0.8039, 0.6274], ["O", 0.4425, 0.0307, 0.6803], ["O", 0.3219, 0.6849, 0.9624], ["O", 0.6627, 0.3451, 0.7943], ["O", 0.7145, 0.8378, 0.6234], ["Y", 0.9027, 0.594, 0.8772], ["O", 0.5773, 0.6261, 0.675], ["O", 0.705, 0.4287, 0.8582], ["O", 0.2806, 0.3195, 0.9094], ["O", 0.1292, 0.6767, 0.6763], ["O", 0.7389, 0.8539, 0.9615], ["Y", 0.574, 0.4394, 0.8201], ["O", 0.3741, 0.3719, 0.7938], ["O", 0.5192, 0.9953, 0.9618], ["O", 0.2005, 0.0696, 0.6794], ["Nb", 0.1844, 0.8998, 0.8939], ["O", 0.5456, 0.7619, 0.912], ["Y", 0.6624, 0.5098, 0.6539], ["O", 0.1616, 0.6482, 0.7458], ["Nb", 0.1737, 0.6886, 0.9416], ["O", 0.2995, 0.9383, 0.8603], ["O", 0.7328, 0.2013, 0.6749], ["O", 0.2743, 0.331, 0.6744], ["Nb", 0.574, 0.1748, 0.6581], ["O", 0.8098, 0.1317, 0.6246], ["Nb", 0.1436, 0.1874, 0.937], ["Y", 0.6559, 0.4809, 0.9369], ["O", 0.4984, 0.019, 0.6278], ["O", 0.1608, 0.0286, 0.914], ["Nb", 0.3878, 0.4168, 0.8758], ["O", 0.3062, 0.1766, 0.9604], ["O", 0.2608, 0.8077, 0.8024], ["O", 0.6898, 0.1536, 0.8543], ["O", 0.5226, 0.5165, 0.9058], ["Nb", 0.166, 0.8452, 0.8318], ["Y", 0.365, 0.2625, 0.7073], ["Y", 0.9962, 0.5447, 0.7138], ["O", 0.5029, 0.5004, 0.6244], ["Nb", 0.0336, 0.0027, 0.7034], ["O", 0.5171, 0.2173, 0.8997], ["Y", 0.0999, 0.459, 0.8453], ["Y", 0.752, 0.1081, 0.7137], ["O", 0.1289, 0.8184, 0.9632], ["O", 0.0615, 0.6458, 0.8425], ["O", 0.1251, 0.5003, 0.8001], ["O", 0.9982, 0.1718, 0.914], ["O", 0.5141, 0.3705, 0.7428], ["O", 0.9276, 0.0728, 0.7259]]}, "structure_after_r2scan": {"lattice_angstrom": [[9.567, 5.524, 0.0], [-9.567, 5.524, 0.0], [0.0, 0.0, 47.782]], "sites_fractional": [["Ga", 0.0004, 0.4964, 0.5857], ["Ga", 0.1656, 0.8299, 0.5886], ["Ga", 0.0012, 0.0007, 0.5854], ["Ga", 0.1689, 0.3328, 0.5872], ["Ga", 0.3347, 0.6684, 0.5881], ["Ga", 0.3324, 0.1641, 0.5868], ["Ga", 0.4999, 0.4968, 0.5867], ["Ga", 0.6694, 0.8301, 0.5856], ["Ga", 0.5028, 0.0019, 0.5891], ["Ga", 0.6652, 0.3301, 0.5884], ["Ga", 0.8351, 0.6649, 0.5877], ["Ga", 0.8318, 0.1631, 0.586], ["N", 0.1672, 0.6656, 0.5737], ["N", 0.3328, 0.9962, 0.5748], ["N", 0.168, 0.1669, 0.5729], ["N", 0.3338, 0.501, 0.5739], ["N", 0.5034, 0.8355, 0.5746], ["N", 0.4992, 0.3293, 0.5737], ["N", 0.6689, 0.6632, 0.5735], ["N", 0.8343, 0.9988, 0.5724], ["N", 0.6668, 0.1659, 0.5739], ["N", 0.8322, 0.4966, 0.5739], ["N", 0.001, 0.8325, 0.5744], ["N", 0.0005, 0.3295, 0.574], ["Ga", 0.1673, 0.6671, 0.5331], ["Ga", 0.3332, 0.9992, 0.5336], ["Ga", 0.1672, 0.1672, 0.5326], ["Ga", 0.3334, 0.5005, 0.5332], ["Ga", 0.5003, 0.8341, 0.5334], ["Ga", 0.5001, 0.3328, 0.5331], ["Ga", 0.6672, 0.666, 0.5328], ["Ga", 0.8335, 1.0, 0.5322], ["Ga", 0.6661, 0.1666, 0.5332], ["Ga", 0.8325, 0.4993, 0.5332], ["Ga", 0.0003, 0.8329, 0.5332], ["Ga", 0.0003, 0.3327, 0.5329], ["N", 0.0, 0.5, 0.5194], ["N", 0.1667, 0.8333, 0.5194], ["N", 0.0, 0.0, 0.5194], ["N", 0.1667, 0.3333, 0.5194], ["N", 0.3333, 0.6667, 0.5194], ["N", 0.3333, 0.1667, 0.5194], ["N", 0.5, 0.5, 0.5194], ["N", 0.6667, 0.8333, 0.5194], ["N", 0.5, 0.0, 0.5194], ["N", 0.6667, 0.3333, 0.5194], ["N", 0.8333, 0.6667, 0.5194], ["N", 0.8333, 0.1667, 0.5194], ["Ga", 0.0, 0.5, 0.4785], ["Ga", 0.1667, 0.8333, 0.4785], ["Ga", 0.0, 0.0, 0.4785], ["Ga", 0.1667, 0.3333, 0.4785], ["Ga", 0.3333, 0.6667, 0.4785], ["Ga", 0.3333, 0.1667, 0.4785], ["Ga", 0.5, 0.5, 0.4785], ["Ga", 0.6667, 0.8333, 0.4785], ["Ga", 0.5, 0.0, 0.4785], ["Ga", 0.6667, 0.3333, 0.4785], ["Ga", 0.8333, 0.6667, 0.4785], ["Ga", 0.8333, 0.1667, 0.4785], ["N", 0.1667, 0.6667, 0.4651], ["N", 0.3333, 1.0, 0.4651], ["N", 0.1667, 0.1667, 0.4651], ["N", 0.3333, 0.5, 0.4651], ["N", 0.5, 0.8333, 0.4651], ["N", 0.5, 0.3333, 0.4651], ["N", 0.6667, 0.6667, 0.4651], ["N", 0.8333, 1.0, 0.4651], ["N", 0.6667, 0.1667, 0.4651], ["N", 0.8333, 0.5, 0.4651], ["N", 0.0, 0.8333, 0.4651], ["N", 1.0, 0.3333, 0.4651], ["Ga", 0.1667, 0.6667, 0.4241], ["Ga", 0.3333, 1.0, 0.4241], ["Ga", 0.1667, 0.1667, 0.4241], ["Ga", 0.3333, 0.5, 0.4241], ["Ga", 0.5, 0.8333, 0.4241], ["Ga", 0.5, 0.3333, 0.4241], ["Ga", 0.6667, 0.6667, 0.4241], ["Ga", 0.8333, 1.0, 0.4241], ["Ga", 0.6667, 0.1667, 0.4241], ["Ga", 0.8333, 0.5, 0.4241], ["Ga", 0.0, 0.8333, 0.4241], ["Ga", 1.0, 0.3333, 0.4241], ["N", 0.0, 0.5, 0.4107], ["N", 0.1667, 0.8333, 0.4107], ["N", 0.0, 0.0, 0.4107], ["N", 0.1667, 0.3333, 0.4107], ["N", 0.3333, 0.6667, 0.4107], ["N", 0.3333, 0.1667, 0.4107], ["N", 0.5, 0.5, 0.4107], ["N", 0.6667, 0.8333, 0.4107], ["N", 0.5, 0.0, 0.4107], ["N", 0.6667, 0.3333, 0.4107], ["N", 0.8333, 0.6667, 0.4107], ["N", 0.8333, 0.1667, 0.4107], ["Ga", 0.0, 0.5, 0.3698], ["Ga", 0.1667, 0.8333, 0.3698], ["Ga", 0.0, 0.0, 0.3698], ["Ga", 0.1667, 0.3333, 0.3698], ["Ga", 0.3333, 0.6667, 0.3698], ["Ga", 0.3333, 0.1667, 0.3698], ["Ga", 0.5, 0.5, 0.3698], ["Ga", 0.6667, 0.8333, 0.3698], ["Ga", 0.5, 0.0, 0.3698], ["Ga", 0.6667, 0.3333, 0.3698], ["Ga", 0.8333, 0.6667, 0.3698], ["Ga", 0.8333, 0.1667, 0.3698], ["N", 0.1667, 0.6667, 0.3564], ["N", 0.3333, 1.0, 0.3564], ["N", 0.1667, 0.1667, 0.3564], ["N", 0.3333, 0.5, 0.3564], ["N", 0.5, 0.8333, 0.3564], ["N", 0.5, 0.3333, 0.3564], ["N", 0.6667, 0.6667, 0.3564], ["N", 0.8333, 1.0, 0.3564], ["N", 0.6667, 0.1667, 0.3564], ["N", 0.8333, 0.5, 0.3564], ["N", 0.0, 0.8333, 0.3564], ["N", 1.0, 0.3333, 0.3564], ["H", 0.3333, 1.0, 0.335], ["H", 0.1667, 0.1667, 0.335], ["H", 0.3333, 0.5, 0.335], ["H", 0.5, 0.8333, 0.335], ["H", 0.6667, 0.6667, 0.335], ["H", 0.6667, 0.1667, 0.335], ["H", 0.8333, 0.5, 0.335], ["H", 0.0, 0.8333, 0.335], ["H", 1.0, 0.3333, 0.335], ["Ga", 0.9994, 0.5039, 0.0003], ["Ga", 0.1625, 0.8359, 0.0011], ["Ga", 0.9998, 0.0066, 0.0008], ["Ga", 0.1659, 0.337, 0.9999], ["Ga", 0.3348, 0.6723, 0.0016], ["Ga", 0.3302, 0.1731, 0.9992], ["Ga", 0.4996, 0.502, 0.0002], ["Ga", 0.6784, 0.8338, 0.9985], ["Ga", 0.5048, 0.9991, 0.0001], ["Ga", 0.6579, 0.3259, 0.9991], ["Ga", 0.8274, 0.6591, 0.0014], ["Ga", 0.8337, 0.1707, 0.9992], ["N", 0.1666, 0.6707, 0.0141], ["N", 0.3346, 0.0037, 0.0118], ["N", 0.166, 0.1716, 0.0138], ["N", 0.3315, 0.5027, 0.0131], ["N", 0.5071, 0.8335, 0.0128], ["N", 0.4966, 0.3345, 0.0137], ["N", 0.6658, 0.666, 0.0142], ["N", 0.8351, 0.0056, 0.0138], ["N", 0.6665, 0.1668, 0.0138], ["N", 0.8287, 0.493, 0.0134], ["N", 0.9944, 0.8346, 0.0132], ["N", 0.0013, 0.3378, 0.0129], ["Ga", 0.1664, 0.6669, 0.0547], ["Ga", 0.3342, 0.0012, 0.0537], ["Ga", 0.1669, 0.1675, 0.0545], ["Ga", 0.3331, 0.4999, 0.0542], ["Ga", 0.5021, 0.8338, 0.054], ["Ga", 0.4998, 0.3335, 0.0542], ["Ga", 0.6663, 0.667, 0.0545], ["Ga", 0.8332, 0.0008, 0.0542], ["Ga", 0.6671, 0.1672, 0.0542], ["Ga", 0.8323, 0.4982, 0.0543], ["Ga", 0.9988, 0.8336, 0.0544], ["Ga", 1.0, 0.3335, 0.054], ["N", 0.0, 0.5, 0.0677], ["N", 0.1667, 0.8333, 0.0677], ["N", 0.0, 0.0, 0.0677], ["N", 0.1667, 0.3333, 0.0677], ["N", 0.3333, 0.6667, 0.0677], ["N", 0.3333, 0.1667, 0.0677], ["N", 0.5, 0.5, 0.0677], ["N", 0.6667, 0.8333, 0.0677], ["N", 0.5, 0.0, 0.0677], ["N", 0.6667, 0.3333, 0.0677], ["N", 0.8333, 0.6667, 0.0677], ["N", 0.8333, 0.1667, 0.0677], ["Ga", 0.0, 0.5, 0.1087], ["Ga", 0.1667, 0.8333, 0.1087], ["Ga", 0.0, 0.0, 0.1087], ["Ga", 0.1667, 0.3333, 0.1087], ["Ga", 0.3333, 0.6667, 0.1087], ["Ga", 0.3333, 0.1667, 0.1087], ["Ga", 0.5, 0.5, 0.1087], ["Ga", 0.6667, 0.8333, 0.1087], ["Ga", 0.5, 0.0, 0.1087], ["Ga", 0.6667, 0.3333, 0.1087], ["Ga", 0.8333, 0.6667, 0.1087], ["Ga", 0.8333, 0.1667, 0.1087], ["N", 0.1667, 0.6667, 0.1221], ["N", 0.3333, 1.0, 0.1221], ["N", 0.1667, 0.1667, 0.1221], ["N", 0.3333, 0.5, 0.1221], ["N", 0.5, 0.8333, 0.1221], ["N", 0.5, 0.3333, 0.1221], ["N", 0.6667, 0.6667, 0.1221], ["N", 0.8333, 1.0, 0.1221], ["N", 0.6667, 0.1667, 0.1221], ["N", 0.8333, 0.5, 0.1221], ["N", 0.0, 0.8333, 0.1221], ["N", 1.0, 0.3333, 0.1221], ["Ga", 0.1667, 0.6667, 0.1631], ["Ga", 0.3333, 1.0, 0.1631], ["Ga", 0.1667, 0.1667, 0.1631], ["Ga", 0.3333, 0.5, 0.1631], ["Ga", 0.5, 0.8333, 0.1631], ["Ga", 0.5, 0.3333, 0.1631], ["Ga", 0.6667, 0.6667, 0.1631], ["Ga", 0.8333, 1.0, 0.1631], ["Ga", 0.6667, 0.1667, 0.1631], ["Ga", 0.8333, 0.5, 0.1631], ["Ga", 0.0, 0.8333, 0.1631], ["Ga", 1.0, 0.3333, 0.1631], ["N", 0.0, 0.5, 0.1765], ["N", 0.1667, 0.8333, 0.1765], ["N", 0.0, 0.0, 0.1765], ["N", 0.1667, 0.3333, 0.1765], ["N", 0.3333, 0.6667, 0.1765], ["N", 0.3333, 0.1667, 0.1765], ["N", 0.5, 0.5, 0.1765], ["N", 0.6667, 0.8333, 0.1765], ["N", 0.5, 0.0, 0.1765], ["N", 0.6667, 0.3333, 0.1765], ["N", 0.8333, 0.6667, 0.1765], ["N", 0.8333, 0.1667, 0.1765], ["Ga", 0.0, 0.5, 0.2174], ["Ga", 0.1667, 0.8333, 0.2174], ["Ga", 0.0, 0.0, 0.2174], ["Ga", 0.1667, 0.3333, 0.2174], ["Ga", 0.3333, 0.6667, 0.2174], ["Ga", 0.3333, 0.1667, 0.2174], ["Ga", 0.5, 0.5, 0.2174], ["Ga", 0.6667, 0.8333, 0.2174], ["Ga", 0.5, 0.0, 0.2174], ["Ga", 0.6667, 0.3333, 0.2174], ["Ga", 0.8333, 0.6667, 0.2174], ["Ga", 0.8333, 0.1667, 0.2174], ["N", 0.1667, 0.6667, 0.2308], ["N", 0.3333, 1.0, 0.2308], ["N", 0.1667, 0.1667, 0.2308], ["N", 0.3333, 0.5, 0.2308], ["N", 0.5, 0.8333, 0.2308], ["N", 0.5, 0.3333, 0.2308], ["N", 0.6667, 0.6667, 0.2308], ["N", 0.8333, 1.0, 0.2308], ["N", 0.6667, 0.1667, 0.2308], ["N", 0.8333, 0.5, 0.2308], ["N", 0.0, 0.8333, 0.2308], ["N", 1.0, 0.3333, 0.2308], ["H", 0.3333, 1.0, 0.2522], ["H", 0.1667, 0.1667, 0.2522], ["H", 0.3333, 0.5, 0.2522], ["H", 0.5, 0.8333, 0.2522], ["H", 0.6667, 0.6667, 0.2522], ["H", 0.6667, 0.1667, 0.2522], ["H", 0.8333, 0.5, 0.2522], ["H", 0.0, 0.8333, 0.2522], ["H", 1.0, 0.3333, 0.2522], ["Y", 0.6803, 0.9833, 0.938], ["O", 0.065, 0.2122, 0.7784], ["O", 0.6503, 0.3183, 0.6267], ["O", 0.0031, 0.4923, 0.6245], ["Y", 0.9351, 0.8185, 0.9415], ["O", 0.3446, 0.6816, 0.6261], ["O", 0.7174, 0.9208, 0.6781], ["O", 0.7885, 0.6927, 0.9048], ["Y", 0.3693, 0.5416, 0.9338], ["Y", 0.3715, 0.5333, 0.6518], ["Y", 0.4349, 0.1063, 0.9395], ["O", 0.2822, 0.3754, 0.7367], ["O", 0.6244, 0.5672, 0.7838], ["Nb", 0.6797, 0.3556, 0.7561], ["Nb", 0.8238, 0.9948, 0.6443], ["O", 0.6723, 0.203, 0.7403], ["O", 0.4003, 0.7097, 0.6838], ["O", 0.0411, 0.8293, 0.8666], ["Y", 0.181, 0.1884, 0.8128], ["O", 0.3887, 0.6166, 0.7768], ["O", 0.0028, 0.0246, 0.6242], ["O", 0.0248, 0.0282, 0.9615], ["O", 0.1743, 0.1109, 0.7309], ["O", 0.9275, 0.3693, 0.8746], ["Nb", 0.4662, 0.5013, 0.7625], ["O", 0.1643, 0.5463, 0.9171], ["O", 0.7473, 0.1556, 0.907], ["O", 0.0503, 0.7224, 0.9127], ["O", 0.3002, 0.1516, 0.6252], ["O", 0.5584, 0.5833, 0.8556], ["O", 0.8153, 0.6329, 0.9633], ["O", 0.8004, 0.4281, 0.9117], ["Nb", 0.999, 0.6255, 0.6464], ["O", 0.5432, 0.3044, 0.6768], ["O", 0.9891, 0.0872, 0.6716], ["O", 0.5362, 0.6214, 0.7307], ["O", 0.3105, 0.8688, 0.9184], ["O", 0.8352, 0.1781, 0.9612], ["O", 0.02, 0.5242, 0.9614], ["Nb", 0.2358, 0.6435, 0.7778], ["O", 0.1832, 0.3289, 0.626], ["O", 0.9625, 0.8118, 0.7039], ["Nb", 0.0904, 0.2419, 0.7413], ["Nb", 0.6482, 0.7173, 0.8863], ["O", 0.9937, 0.3282, 0.7251], ["O", 0.7617, 0.896, 0.8737], ["O", 0.6097, 0.2954, 0.9617], ["Y", 0.3341, 0.8364, 0.6558], ["O", 0.3683, 0.2884, 0.8477], ["O", 0.8432, 0.5037, 0.7436], ["O", 0.8628, 0.5281, 0.6746], ["Y", 0.869, 0.1271, 0.8695], ["O", 0.498, 0.5099, 0.9622], ["O", 0.8531, 0.6509, 0.6264], ["Nb", 0.5652, 0.7526, 0.7015], ["O", 0.0502, 0.2289, 0.8415], ["O", 0.2826, 0.4973, 0.8654], ["O", 0.6019, 0.8952, 0.7263], ["Nb", 0.1769, 0.1746, 0.6476], ["O", 0.1325, 0.9652, 0.8154], ["Nb", 0.688, 0.2673, 0.8805], ["Y", 0.9356, 0.341, 0.9282], ["O", 0.1688, 0.3367, 0.9594], ["O", 0.1504, 0.8017, 0.6274], ["O", 0.4484, 0.0285, 0.6804], ["O", 0.3218, 0.6813, 0.9622], ["O", 0.6631, 0.334, 0.7945], ["O", 0.7136, 0.8377, 0.6234], ["Y", 0.9051, 0.5879, 0.8771], ["O", 0.5801, 0.6191, 0.6757], ["O", 0.7051, 0.4238, 0.8583], ["O", 0.2766, 0.3202, 0.9089], ["O", 0.1324, 0.6685, 0.6757], ["O", 0.7368, 0.8517, 0.9615], ["Y", 0.5713, 0.4262, 0.8196], ["O", 0.3739, 0.3554, 0.7932], ["O", 0.5191, 0.9934, 0.9617], ["O", 0.2024, 0.0615, 0.6783], ["Nb", 0.1909, 0.8973, 0.893], ["O", 0.5453, 0.7564, 0.9121], ["Y", 0.6654, 0.5055, 0.6537], ["O", 0.1668, 0.6434, 0.7436], ["Nb", 0.173, 0.6836, 0.9411], ["O", 0.3032, 0.9285, 0.8596], ["O", 0.7397, 0.1956, 0.6748], ["O", 0.2797, 0.3253, 0.6744], ["Nb", 0.5811, 0.1707, 0.6579], ["O", 0.8141, 0.1316, 0.6246], ["Nb", 0.1452, 0.1831, 0.9363], ["Y", 0.6547, 0.4763, 0.9361], ["O", 0.5005, 0.0155, 0.6277], ["O", 0.1726, 0.0301, 0.9135], ["Nb", 0.3831, 0.415, 0.8744], ["O", 0.3063, 0.1762, 0.9604], ["O", 0.2584, 0.796, 0.8017], ["O", 0.6874, 0.1477, 0.8544], ["O", 0.5186, 0.5108, 0.9053], ["Nb", 0.1675, 0.8357, 0.8312], ["Y", 0.3707, 0.2521, 0.7064], ["Y", 0.9972, 0.5332, 0.7126], ["O", 0.5053, 0.4976, 0.6245], ["Nb", 0.0372, 0.9934, 0.7028], ["O", 0.5182, 0.2117, 0.9001], ["Y", 0.089, 0.4457, 0.8424], ["Y", 0.7578, 0.1016, 0.7137], ["O", 0.1306, 0.8155, 0.9629], ["O", 0.0574, 0.6373, 0.8416], ["O", 0.111, 0.4921, 0.7973], ["O", 0.9964, 0.1612, 0.9136], ["O", 0.5189, 0.3616, 0.7421], ["O", 0.931, 0.061, 0.7257]]}, "definitions": "The barrier for holes is the channel's valence edge less the insulator's, and that for electrons is the insulator's conduction edge less the channel's. By our own rule, the glass's valence edge passes over one filled level for every 20 anions, which in oxides usually puts it 0.2 to 0.7 eV under the highest, and with nitrogen can put it further. Its conduction edge passes over up to as many empty levels that are spread over fewer than ten atoms.", "run_times": ["r²SCAN and HSE06 on the channel's crystal (4 atoms): 11 s on 16 vCPUs (Intel Xeon).", "melt, quench and vibrations of the glass with PET-MAD, 6 runs (96 atoms): 883 to 2,058 s each on 4 vCPUs (AMD EPYC, Intel Xeon).", "r²SCAN relaxation of the glass in the DFT code, 6 runs (96 atoms): 120 to 1,867 s each on 16 vCPUs (AMD EPYC, Intel Xeon).", "levels of the glass in the DFT code, once with HSE06 and twice with dielectric-dependent PBE0, 6 runs (96 atoms): 196 to 707 s each on 16 vCPUs (AMD EPYC, Intel Xeon).", "melt and quench of the insulator on the channel with PET-MAD, 10 runs (279 atoms): 805 to 2,415 s each on 16 vCPUs (AMD EPYC, Intel Xeon).", "r²SCAN relaxation of the stack in the DFT code, 10 runs (369 atoms): 397 to 847 s each on 16 vCPUs (AMD EPYC, Intel Xeon)."]}